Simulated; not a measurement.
{"formula": "HfRuP", "space_group": "P-62m", "property": "Mössbauer parameters", "of": {"nucleus": "99Ru"}, "method": {"name": "r²SCAN", "program": "dft", "known_error": "In our tests its isomer shifts missed 11 measured ones by 0.06 mm/s on average, of a range of 1.9."}, "notes": ["The parameters are for atoms at rest. Velocities are for the γ ray of 89.4 keV. The coupling is eQVzz, for the excited level's tabulated quadrupole moment Q of +231 mb (Stone, IAEA, INDC(NDS)-0833, 2021).", "The isomer shift is against Ru metal, from the density at the nucleus by a straight line that is fitted to the measured shifts of 11 sites. Four of those are complex ions, which we calculated in salts of our own choice. We haven't compared this nucleus's calculated couplings with measured ones.", "Spin–orbit coupling is left out, which can move the gradients at and beside Hf. In our tests it moved some heavy elements' by next to nothing, and Bi's in Bi₂Se₃ by over half."], "caution": "The crystal's structure or ground state is in some doubt; see the notes after the results.", "structure": {"cell": {"a": 6.396, "c": 3.781}, "sites": [["Hf", "3f", 0.4166, 0, 0], ["Ru", "3g", 0.7536, 0, 0.5], ["P", "1a", 0, 0, 0], ["P", "2d", "1/3", "2/3", 0.5]], "relaxed_in": "r²SCAN", "starting_structure": "a calculated one from the Materials Project"}, "values": {"sites": {"Ru": {"isomer_shift_mm_per_s": -0.4, "quadrupole_coupling_mm_per_s": -0.35, "Vzz_1e21_V_per_m2": -4.58, "asymmetry": 0.6, "Vzz_axis": "along c"}}}, "ground_state": {"method": "r²SCAN", "program": "dft", "energy_above_hull_meV_per_atom": 14, "magnetic_order": "none"}, "notes_on_the_results": {"notes": ["By Löwdin's projections, Ru's d orbitals hold 7.46 electrons, and dxy + dx²−y² − (dxz + dyz)/2 − dz² is −0.25, with z along the axis of Vzz. These counts move charge from anions to cations, so they compare only between sites with like neighbours, and to about 0.03 electron. A positive imbalance makes Vzz more positive, but uneven p orbitals, which aren't counted, often outweigh it.", "The remaining notes are on the crystal's structure and ground state.", "The crystal lies 14 meV per atom above another structure of this formula, one built by analogy with a form of ZrRuP, in space group Pnma."]}, "run_times": {"this_property": ["r²SCAN single point with electric field gradients (9 atoms, 3,718 k-points): 27 s on 16 vCPUs (AMD EPYC).", "r²SCAN single point with electric field gradients (9 atoms, 1,700 k-points): 32 s on 4 vCPUs (AMD EPYC).", "r²SCAN single point (9 atoms, 832 k-points): 27 s on 4 vCPUs (AMD EPYC).", "Together these used 11 vCPU-minutes."]}}